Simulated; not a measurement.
{"formula": "Y2Hf2O7", "space_group": "Fd-3m", "property": "refractive index and optical absorption", "method": {"name": "r²SCAN by independent particles, moved to HSE06's gap, without excitons, local fields, phonons or spin–orbit coupling", "program": "dft", "known_error": "In our tests on 54 crystals with direct gaps over 1.2 eV, it missed the refractive index measured below the gap by 3% on average, while Abbe numbers were about a quarter too high, and absorption near the edge was often only half the measured."}, "notes": ["The remaining notes are on the crystal's structure and ground state.", "The gap in r²SCAN is typically 20 to 30% too narrow, by our tests."], "caution": "Some of these results are doubtful; see the notes after them.", "structure": {"origin_choice": 2, "cell": {"a": 10.457}, "sites": [["Y", "16c", 0, 0, 0], ["Hf", "16d", 0.5, 0.5, 0.5], ["O", "8a", 0.125, 0.125, 0.125], ["O", "48f", 0.4117, 0.125, 0.125]], "relaxed_in": "r²SCAN", "starting_structure": "a calculated one from the Materials Project"}, "values": {"refractive_index_at_long_wavelengths": 1.99, "electronic_permittivity": 3.94, "refractive_index_at_589_nm": 2.02, "abbe_number": 46, "onset_of_direct_absorption_at_1_per_μm_eV": 5.71, "onset_above_band_gap_eV": 0.91, "onset_of_direct_absorption_at_10_per_μm_eV": 6.5, "direct_absorption_at_589_nm_per_μm": 0, "efficiency_of_an_ideal_solar_cell_0.5_μm_thick_by_direct_absorption_percent": 0.0}, "ground_state": {"method": "r²SCAN", "program": "dft", "energy_above_hull_meV_per_atom": 34, "magnetic_order": "none"}, "notes_on_the_results": {"notes": ["Every transition is moved up by 1.04 eV, which makes the least direct gap 4.80 eV, as in HSE06. That is also its band gap.", "The transition across r²SCAN's least direct gap, at Γ, is weak: its Kane energy 2|p|²/m is 0.15 eV, as a mean over polarisations. That is summed over the 3 transitions within about 0.03 eV of the lowest. The first transition at that point whose mean Kane energy is 1 eV or more lies 0.98 eV higher.", "Direct absorption that is under 1 per μm, but can still matter in a thick piece, begins at the least direct gap of 4.80 eV.", "Up to 12 eV, the mean ε₂, smoothed, has peaks of 6.9 at 8.5 eV and 7.5 at 9.5 eV.", "Spin–orbit coupling, which is left out, narrows the least direct gap by 0.08 eV, and may move the onsets by as much.", "The onsets share the error of HSE06's gap. In our tests on crystals other than halides to which it gave 4 to 6 eV, HSE06 missed 14 measured band gaps by 0.4 eV on average, nearly always too narrow, and 28 edges of absorption by as much, either way."]}, "run_times": {"this_property": ["HSE06 single point (22 atoms, 16 k-points): 10 s on 16 vCPUs (AMD EPYC).", "r²SCAN single point with independent-particle optics, 2 runs (22 atoms, 4×4×4 k-mesh): 19 s (1 k-point for the optics, 78 empty bands) and 4.2 min (103 empty bands) on 4 vCPUs (AMD EPYC).", "Together these used 21 vCPU-minutes."]}}